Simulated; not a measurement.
{"step": "Ru(EtCp)(dmpd)* → Ru(cyclo[C(CHCH3)CHCHCHCH])(dmpd)* + H*", "abbreviations": {"dmpd": "2,4-dimethylpentadienyl, C7H11", "EtCp": "ethylcyclopentadienyl, C7H9"}, "face": "Ru(10-11)", "about": "Part of a network of reactions for the thermal atomic layer deposition of Ru on itself. The slab was cut from the crystal at rev-vdW-DF2's lattice (a = 2.711, c = 4.276 Å), and is 6.5 Å thick, with its lowest 50% of atoms held. In rev-vdW-DF2 its surface energy is 10% above that of the lowest face that was tried, (0001). In rev-vdW-DF2's tests of this slab with Cl, CO and an adatom, a finer k-mesh than the energies' moved an energy of adsorption by up to 0.02 eV (1.0%), a wider cell (where the site was the same) by 0.008 eV (0.4%), and more held layers by 0.09 eV (4.8%), where the percentages are of those energies' mean size.", "method": "Plane-wave PAW DFT in our DFT code. rev-vdW-DF2 made the structures and vibrations, from starts that learned potentials proposed, and r²SCAN+rVV10, optB88-vdW and RPBE are single points on those structures. optB88-vdW is close kin to rev-vdW-DF2, so their agreement shows little, and RPBE has no dispersion, so it binds large fragments too weakly. A star marks what is adsorbed. Each fragment is alone in its cell on a clean face, where a film that grows is crowded and rough. Energies are electronic, with no zero-point energy unless they say so. The slab is Ru96, with its lowest 48 atoms held, in a cell of 1.59 nm² by 27.5 Å, with a dipole correction. Its k-mesh is 2×2 shifted for structures and 2×2 shifted for energies, which are extrapolated from a Gaussian smearing of 0.2 eV. Each energy had a search for lower electronic states. rev-vdW-DF2's also tested for a magnet, and the other methods have spin only where it found one. Wavenumbers are with the slab held still, so by the reduced mass the stretch of a bond to one of its atoms is too low, by up to about half where that atom is much the lighter. Reactants and products are each at their lowest found, and apart, from runs that aren't among those timed here. For a metal complex that any cycle doses, a whole silane, H2, O2, O3 and N2O, that is only among the forms in which it lands from the gas. Free molecules and solids were relaxed in rev-vdW-DF2 too, in cells and meshes of their own, and each method has one cutoff for them and the slab. Atoms count as bonded within 1.22 times the sum of their covalent radii plus 0.1 Å, and hollows of different stacking aren't told apart.", "search": "The learned potential PET-MAD began 18 scans and 40 guesses with the bonds half made, and refined the lowest, which it also tried at 24 other places. Another learned potential climbed from 32 copies of the lowest tops. DFT tried 1 of the lowest paths, and a lower one may exist. Moves between sites and conformers are taken to be faster than the step. One calculator jumped between all these structures, which is the likely cause of any warning on its trajectory's energy.", "known_errors": ["Against 15 barriers of small molecules on Ru, Rh, Ir and NiAl, derived from measurements (three are those of functionals that match molecular beams, one of them RPBE), the mean absolute error was 0.41 eV (46% of the mean size) in rev-vdW-DF2, 0.50 (55%) in r²SCAN+rVV10, 0.35 (39%) in optB88-vdW and 0.16 (18%) in RPBE. On average rev-vdW-DF2 put the 7 from the gas 0.56 eV (77%) too low, the 5 splittings on the surface 0.29 eV (31%) too low and the 3 recombinations 0.28 eV (22%) too high. In rev-vdW-DF2, 29 differences between them of over 0.2 eV (0.87 on average) were 58% off, and 86% had the right sign. So rev-vdW-DF2 missed our pass mark (0.2 eV and 25%, with differences under 50% off and 85% right in sign). RPBE met it. Trends between faces are barely tested. No measured case had a halogen, a precursor or a large ligand, or was on Mo or a silicide.", "In all 26 whole reactions that were checked against tabulated enthalpies (of metal halides, carbonyls and RuO₄), all four methods put the way from the gaseous precursor to the film too far uphill, by a mean 1.6 to 1.9 eV a molecule (47% to 57% of the mean size). Their spread doesn't show this error, and how it's shared among the steps is unknown.", "A random 162 steps were searched again on PET-MAD alone, about three times as hard and from another seed. In rev-vdW-DF2 its top was over 0.1 eV lower (about 14% of a typical barrier) in 24, and that much higher in 11. Only 10 of the lower ones were converged saddles that lead to the products, and those were at most 0.5 eV lower.", "As a test of the program alone, VASP made r²SCAN+rVV10 single points on the same structures for 1099 steps of smaller fragments without spin. Its barriers differed from our DFT code's by a mean 0.004 eV (0.6% of their mean size), and by at most 0.03."], "outcome": "The top is a saddle that was converged on DFT's forces, with a negative curvature along its mode. DFT relaxations from its two sides gave the structures before and after it. Those could stop at 0.05 eV/Å, so either may be a shelf and no true minimum.", "top_above_the_reactants_eV": {"rev-vdW-DF2": 0.34, "r²SCAN+rVV10": 0.36, "optB88-vdW": 0.5, "RPBE": 0.3, "range": "0.20 eV, 53% of their mean size (0.16 eV without RPBE)"}, "top_above_the_free_molecule_eV": {"rev-vdW-DF2": -1.46, "r²SCAN+rVV10": -1.93, "optB88-vdW": -1.25, "RPBE": 1.05, "range": "2.98 eV, 209% of their mean size (0.68 eV without RPBE)", "signs": "differ, but only by RPBE's"}, "reaction_energy_eV": {"rev-vdW-DF2": -3.06, "r²SCAN+rVV10": -3.33, "optB88-vdW": -2.86, "RPBE": -1.83, "range": "1.50 eV, 54% of their mean size (0.47 eV without RPBE)", "signs": "agree"}, "rates": {"about": "By transition-state theory, at kT/h over the highest in free energy of the top and the two sides, with no tunnelling, diffusion or count of equivalent paths. Where two fragments meet, a constant is per site, and is to be multiplied by both coverages. The adsorbate's atoms vibrate harmonically on a rigid slab, with imaginary modes and those under 50 cm⁻¹ raised to that, which understates the entropy of what is loosely bound.", "°C": [200, 300, 400], "forward": {"rev-vdW-DF2_zero_point_change_to_the_top_eV": -0.14, "rev-vdW-DF2_prefactor_over_the_top_at_300_°C_per_s": "4.2e+12", "log10_rate_constant_per_s": {"rev-vdW-DF2": [10.4, 10.9, 11.2], "r²SCAN+rVV10": [10.3, 10.8, 11.1], "optB88-vdW": [8.8, 9.5, 10.0], "RPBE": [10.9, 11.2, 11.5], "range": [2.1, 1.7, 1.5], "range_without_RPBE": [1.6, 1.4, 1.2]}}, "backward": {"rev-vdW-DF2_zero_point_change_to_the_top_eV": 0.06, "rev-vdW-DF2_prefactor_over_the_top_at_300_°C_per_s": "5.1e+13", "log10_rate_constant_per_s": {"rev-vdW-DF2": [-23.1, -16.7, -12.1], "r²SCAN+rVV10": [-26.1, -19.2, -14.2], "optB88-vdW": [-22.6, -16.3, -11.8], "RPBE": [-9.6, -5.5, -2.6], "range": [16.5, 13.7, 11.6], "range_without_RPBE": [3.5, 2.9, 2.4]}}, "from_the_gas": {"about": "Of an ideal gas that is trapped at every collision, and then either leaves or takes this step, on 15 sites a nm².", "collisions_per_site_and_s_at_10_Pa": [4700.0, 4300.0, 4000.0], "log10_chance_per_collision": {"rev-vdW-DF2": [0.0, 0.0, 0.0], "r²SCAN+rVV10": [0.0, 0.0, 0.0], "optB88-vdW": [0.0, 0.0, 0.0], "RPBE": [-14.6, -12.9, -11.7], "range": [14.6, 12.9, 11.7], "range_without_RPBE": [0.0, 0.0, 0.0]}}}, "in_rev-vdW-DF2": {"apart": {"Ru(EtCp)(dmpd)*": "C to 1 Ru (×5)", "Ru(cyclo[C(CHCH3)CHCHCHCH])(dmpd)*": "Ru to 4 Ru; C to 1 Ru (×7); C to 2 Ru (×2)", "H*": "H to 3 Ru"}, "along_the_path": {"before": {"eV_against_the_top_on_the_structures_mesh": -0.13, "parting_C24–H25_Å": 1.15, "bonded": "H to 1 Ru; C to 1 Ru (×2); C to 2 Ru (×2)"}, "top": {"eV_against_the_top_on_the_structures_mesh": 0.0, "parting_C24–H25_Å": 1.47, "bonded": "C to 1 Ru (×4); H to 1 Ru; C to 2 Ru (×2)"}, "after": {"eV_against_the_top_on_the_structures_mesh": -0.48, "parting_C24–H25_Å": 2.77, "bonded": "C to 1 Ru (×4); H to 3 Ru; C to 2 Ru"}}, "at_the_top": {"bonds_to_the_slab_Å": {"C24–Ru(s)": [2.31], "H25–Ru(s)": [1.72], "C27–Ru(s)": [2.32], "C28–Ru(s)": [2.21], "C30–Ru(s)": [2.31, 2.32], "C32–Ru(s)": [2.29, 2.33], "C34–Ru(s)": [2.2]}, "own_bonds_Å": {"Ru1–C2": 2.14, "Ru1–C5": 2.14, "C2–C5": 1.44, "C5–C6": 1.51, "Ru1–C10": 2.17, "C5–C10": 1.44, "Ru1–C12": 2.14, "C10–C12": 1.44, "Ru1–C13": 2.14, "C12–C13": 1.44, "C12–C16": 1.51, "C20–C24": 1.52, "Ru1–C27": 2.28, "C24–C27": 1.46, "Ru1–C28": 2.27, "C27–C28": 1.49, "Ru1–C30": 2.33, "C28–C30": 1.5, "Ru1–C32": 2.34, "C30–C32": 1.5, "Ru1–C34": 2.29, "C27–C34": 1.49, "C32–C34": 1.5}, "bader_charge_e": -0.31, "bader_charges_e": {"Ru1": 0.7, "C2": -0.11, "C5": -0.07, "C6": 0.03, "C10": -0.1, "C12": -0.07, "C13": -0.11, "C16": 0.03, "C20": 0.04, "C24": -0.04, "C27": -0.17, "C28": -0.22, "C30": -0.24, "C32": -0.24, "C34": -0.22}, "work_function_eV": {"clean": 5.2, "with_it": 3.89}, "d_band_centre_of_the_bonded_atoms_when_clean_eV": -1.38, "largest_move_of_a_slab_atom_Å": 0.17, "wavenumbers_cm-1": "761i 26 36 43 70 77 90 114 154 169 176 186 192 212 224 226 232 247 301 326 340 365 375 404 414 422 433 438 441 477 501 533 540 588 592 602 685 748 758 773 777 807 840 846 847 850 875 913 919 920 940 953 961 965 980 993 1007 1012 1017 1025 1045 1084 1119 1129 1173 1179 1194 1205 1264 1301 1342 1351 1354 1360 1362 1368 1418 1420 1426 1430 1431 1442 1449 1464 1476 1715 2673 2679 2902 2931 2933 2971 2988 2989 2994 3004 3005 3012 3013 3015 3040 3071 3080 3088 3090", "structure_Å": "Ru1 0.00 0.00 3.75; C2 -0.65 -1.33 5.30; H3 -1.05 -2.30 4.98; H4 0.06 -1.41 6.12; C5 -1.56 -0.23 5.19; C6 -3.01 -0.46 4.83; H7 -3.12 -1.37 4.22; H8 -3.45 0.39 4.28; H9 -3.60 -0.62 5.75; C10 -1.09 1.12 5.24; H11 -1.84 1.90 5.02; C12 0.28 1.55 5.20; C13 1.34 0.59 5.30; H14 2.33 0.96 4.99; H15 1.39 -0.12 6.12; C16 0.56 2.99 4.83; H17 0.73 3.58 5.75; H18 1.47 3.07 4.23; H19 -0.27 3.45 4.28; C20 1.93 -3.25 3.18; H21 1.60 -3.02 4.21; H22 1.12 -3.80 2.67; H23 2.80 -3.93 3.22; C24 2.29 -1.97 2.45; H25 3.10 -2.56 1.38; H26 3.15 -1.45 2.89; C27 1.20 -1.05 2.12; C28 1.32 0.43 1.95; H29 2.16 1.00 2.34; C30 -0.03 1.00 1.64; H31 -0.33 2.01 2.04; C32 -1.00 -0.14 1.64; H33 -2.04 0.01 2.05; C34 -0.24 -1.39 1.95; H35 -0.70 -2.29 2.34; Ru(s) 2.16 -1.81 0.15; Ru(s) 1.31 0.73 -0.23; Ru(s) -0.79 2.45 0.02; Ru(s) -0.49 -1.43 -0.24; Ru(s) -2.56 0.33 0.02"}}, "notes": ["Ru(EtCp)(dmpd)* is taken as it lands from the gas, with no full bond from its Ru to the slab. A form with one may be much lower, and may be the one in which it lands on another face.", "Whatever has over nine atoms other than H is in a wider cell than the rest. Each energy is taken against its own cell's clean slab.", "In RPBE the reactant lies above the free molecule at this structure, so that method's rates here mean little."], "doubts": ["Some of these results are doubtful; see the notes after them."], "notes_on_the_results": {"doubts": ["Ru(cyclo[C(CHCH3)CHCHCHCH])(dmpd)* has a ring that lies on the slab, and holds its Ru by only one carbon, so it's well on the way to splitting."]}, "run_times": ["a search for a fragment's poses with the learned potential PET-MAD (131 atoms): 1,392 s on 16 vCPUs (AMD EPYC).", "a search for a step's saddles with the learned potential PET-MAD (131 atoms): 2,748 s on 16 vCPUs (Intel Xeon).", "rev-vdW-DF2 search for a saddle and its ends in our DFT code, with the learned potential PET-MAD choosing the steps (131 atoms): 4,684 s on 16 vCPUs (Intel Xeon).", "rev-vdW-DF2 relaxation of a slab in our DFT code (96 atoms): 107 s on 16 vCPUs (Intel Xeon).", "rev-vdW-DF2 single point on a slab in our DFT code, with a search for lower electronic states, 3 runs (96 to 131 atoms): 41 to 631 s each on 16 vCPUs (AMD EPYC).", "r²SCAN+rVV10 single point on a slab in our DFT code, with a search for lower electronic states, 2 runs (96 to 131 atoms): 284 to 309 s each on 16 vCPUs (AMD EPYC).", "optB88-vdW single point on a slab in our DFT code, with a search for lower electronic states, 2 runs (96 to 131 atoms): 58 to 59 s each on 16 vCPUs (AMD EPYC).", "RPBE single point on a slab in our DFT code, with a search for lower electronic states, 2 runs (96 to 131 atoms): 48 to 81 s each on 16 vCPUs (AMD EPYC, Intel Xeon).", "searches for saddles and their ends with a learned potential, and not DFT (131 atoms): 29 s on one shared H100.", "rev-vdW-DF2 force constants of an adsorbate by finite differences in our DFT code, 6 runs (131 atoms): 1,290 to 2,799 s each on 16 vCPUs (AMD EPYC, Intel Xeon)."]}